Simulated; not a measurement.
{"formula": "Li3NdSe3", "space_group": "R-3", "property": "refractive index and optical absorption", "method": {"name": "r²SCAN by independent particles, moved to HSE06's gap, without excitons, local fields, phonons or spin–orbit coupling", "program": "our DFT code", "known_error": "We have no test with 4f electrons held in the core, and in our tests on 54 other crystals with direct gaps over 1.2 eV, it missed the refractive index measured below the gap by 3% on average."}, "notes": ["The 4f electrons of Nd are held in the core, so every transition from or to them is missing, and the real crystal can absorb light below these onsets.", "The onsets share the error of HSE06's gap. In our tests on six semiconductors with 4f electrons in the core, HSE06's gap was narrower than the measured one, mostly an edge of absorption, by 0.35 eV on average and by up to 0.6.", "Coordinates of k are in the reciprocal axes of the conventional cell.", "The remaining notes are on the crystal's structure and ground state.", "Nd is calculated as trivalent, with its 4f electrons held in the core, so their moment and levels are left out. Its PAW file is pslibrary's, regenerated with an added f projector that was set by agreement with VASP.", "The gap in r²SCAN is usually too narrow, but the 4f levels that are left out, above all Pr's and Tb's, can really lie inside a wide gap, and make the real one narrower still."], "structure": {"cell": {"a": 7.404, "c": 20.652}, "sites": [["Li", "18f", 0.0085, 0.3104, 0.1224], ["Nd", "6c", 0, 0, 0.3338], ["Se", "18f", 0.0035, 0.3596, 0.915]], "relaxed_in": "r²SCAN", "starting_structure": "a calculated one from the Alexandria database"}, "values": {"refractive_index_at_long_wavelengths": 2.25, "electronic_permittivity": 5.07, "refractive_index_at_589_nm": 2.39, "refractive_index_at_589_nm_by_polarisation": {"across c": 2.37, "along c": 2.42}, "birefringence_at_long_wavelengths": 0.034, "birefringence_at_589_nm": 0.046, "abbe_number": 12, "onset_of_direct_absorption_at_1_per_μm_eV": 3.57, "onset_above_band_gap_eV": 0.37, "onset_of_direct_absorption_at_10_per_μm_eV": 3.7, "direct_absorption_at_589_nm_per_μm": 0, "efficiency_of_an_ideal_solar_cell_0.5_μm_thick_by_direct_absorption_percent": 0.9}, "ground_state": {"method": "r²SCAN", "program": "our DFT code", "energy_above_hull_meV_per_atom": 14, "magnetic_order_without_4f_moments": "none"}, "notes_on_the_results": {"notes": ["Every transition is moved up by 0.47 eV, which makes the least direct gap 3.55 eV, as in HSE06. The band gap in HSE06 is 3.21 eV, and without phonons nothing is absorbed between the two.", "The transition across r²SCAN's least direct gap, at a point near k = (0.43, 0, 0), is weak: its Kane energy 2|p|²/m is 0.03 eV, as a mean over polarisations (0.03 across c and 0.02 along c). The first transition at that point whose mean Kane energy is 1 eV or more lies 0.39 eV higher.", "Some polarisation reaches 1 per μm at 3.55 eV, and at 3.65 eV all of them do, a spread of 0.11 eV. By axis, it is first reached at 3.65 eV across c and 3.55 eV along c.", "Up to 11 eV, the mean ε₂, smoothed by 0.1 eV, has peaks of 7.3 at 4.2 eV and 8.3 at 6.7 eV."]}, "run_times": {"this_property": ["Our DFT code, HSE06 single point with band energies (14 atoms, 3×3×3 k-mesh, bands at 4 k-points): 59 s on 16 vCPUs (AMD EPYC).", "Our DFT code, r²SCAN single point with independent-particle optics (14 atoms, 4×4×4 k-mesh, 139 bands, k·p interpolation between the k-points): 83 s on 4 vCPUs (Intel Xeon).", "Our DFT code, r²SCAN single point with independent-particle optics (14 atoms, 4×4×4 k-mesh, 1 k-point for the optics, 38 empty bands): 26 s on 4 vCPUs (Intel Xeon).", "Together these used 23 vCPU-minutes."]}}